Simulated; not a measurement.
{"formula": "Y3InO6", "space_group": "R-3", "property": "point defect", "of": {"defect": "Cl on O's site", "site": ["O", "18f", 0.0267, 0.2136, 0.4028]}, "method": {"name": "HSE06 supercell at one k-point, with the atoms held where r²SCAN left them after a search in PBEsol, and corrected for its size", "program": "VASP 6.6.1, with our DFT code for the band gap and the permittivities, and pydefect 0.10.1 for the correction", "known_error": "Twenty donors' levels were 0.13 eV from measured ones on average, but the eight deeper than 0.1 eV were 0.3 off and the worst 1.2."}, "notes": ["Charges from +1 to −1 were calculated, in a supercell of 60 atoms whose images lie 9.5 Å apart. There, at one mean-value k-point, away from Γ, VASP relaxed twelve defect structures with PBEsol, and then, with r²SCAN, the best at each charge that the defect held. A relaxation stops, often at its first step in the second functional, once it is predicted to gain under 4 meV more in the first or 8 meV in the second, and that gain is counted. One that runs out of steps may have up to 50 meV left. The size correction (after Kumagai and Oba) uses a static permittivity of 10.5 to 12.1 by axis. Of two sites it is on the one that is lowest at a charge of +1, by 0.79 eV in PBEsol. Its other charges were started only there, and on another site its levels may differ.", "Only the nearest neighbours are listed, so longer bonds may be left out.", "The remaining notes are on the crystal's structure and ground state.", "The gap in r²SCAN is typically 20 to 30% too narrow, by our tests."], "caution": "Some of these results are doubtful; see the notes after them.", "structure": {"cell": {"a": 9.52, "c": 11.063}, "sites": [["Y", "18f", 0.0407, 0.2665, 0.2065], ["In", "3a", 0, 0, 0], ["In", "3b", 0, 0, 0.5], ["O", "18f", 0.0267, 0.2136, 0.4028], ["O", "18f", 0.028, 0.1872, 0.8752]], "relaxed_in": "r²SCAN", "starting_structure": "a calculated one from the Alexandria database"}, "values": {"host_band_gap_eV": 5.2, "stable_charges": null, "transition_levels": [{"charges": "+1/-1", "above_valence_band_eV": null, "below_conduction_band_eV": null}]}, "ground_state": {"method": "r²SCAN", "program": "our DFT code", "energy_above_hull_meV_per_atom": 9, "magnetic_order": "none"}, "notes_on_the_results": {"notes": ["VASP then ran HSE06 on four of the defect's structures and on the perfect cell, with the atoms held. Those are the states that were stable in r²SCAN or might become so, and the hybrid hasn't tested any other charge. The valence-band top is the perfect cell's highest level, moved by r²SCAN's step from its k-point to the true top, and the gap of 5.2 eV is HSE06's by our DFT code.", "As the Fermi level rises through the gap, the defect's charge seems to go from +1 to −1. (+1/−1) isn't settled: at a charge of 0, the study in r²SCAN, with self-interaction taken out, traps its electron, and the hybrid binds it less than that study does, and by under 0.6 eV if at all, on a structure from that study. Whatever that state's energy, the charges +1 and −1 cross 4.41 eV above the valence-band top and 0.79 eV below the conduction-band bottom, so the donor level is at least that deep. The charge of −1 may not be stable at all, since the state at a charge of 0 may lie lower.", "Counting from the valence-band top, the study from r²SCAN's energies, in the same gap, has (+1/0) at 4.33 eV; (0/−1) at 4.42 eV. That study's energy at a charge of 0 isn't plain r²SCAN's, whose self-interaction tends to spread a carrier. The trapped electron's energy is taken from its orbital, as calculated in the same structure without that carrier. Not all of that study's levels are settled.", "At a charge of +1, it has 1 In at 2.54 Å, 4 Y at 2.58 to 3.37 Å and 4 O at 2.94 to 3.08 Å, where O had 1 In at 2.20 Å, 3 Y at 2.22 to 2.34 Å and 2 O at 2.88 to 2.93 Å, and lies 0.5 Å off the site. At a charge of −1, it has 3 Y at 2.61 to 2.84 Å, 1 In at 2.78 Å and 3 O at 3.02 to 3.15 Å, where O had 1 In at 2.20 Å, 3 Y at 2.22 to 2.34 Å and 2 O at 2.88 to 2.93 Å, and lies 0.4 Å off the site, and one In atom has moved 0.9 Å away from the defect's site.", "With self-interaction taken out, the study in r²SCAN traps an electron 0.87 eV from the conduction-band bottom, at a charge of 0. Methods can differ by half an eV or more on such a carrier, even on one structure.", "These further numbers aren't settled. A state at a charge of 0 isn't counted, since a carrier is bound less than in r²SCAN with its self-interaction taken out. If it is counted, then by HSE06's own states, at +1, 0 and −1, the metastable (+1/0) lies 0.39 eV below the conduction-band bottom.", "HSE06 often makes so wide a gap too narrow, by a few tenths of an eV or, in the widest, by over 2 eV, so levels may lie further from one edge or both than is given, and one just inside the true gap may be missed.", "The remaining notes are on the crystal's structure and ground state.", "Learned potentials relaxed some other structures of this formula and put them higher, and DFT didn't calculate them, so one may still be lower."]}, "run_times": {"this_property": ["Our DFT code, r²SCAN single point (20 atoms, 32 k-points): 5 s on 4 vCPUs (AMD EPYC 9R45).", "Our DFT code, HSE06 single point with band energies (20 atoms, 3×3×3 k-mesh, bands at 2 k-points): 82 s on 16 vCPUs (AMD EPYC).", "Our DFT code, r²SCAN single point with band energies (20 atoms, 81 k-points, bands at 4 k-points): 15 s on 4 vCPUs (Intel Xeon Platinum 8259CL).", "Our DFT code, r²SCAN DFPT Γ-point phonons, permittivity and Born charges with their ground state (20 atoms, 32 k-points, further k-points of its own for the field's response): 24 s on 16 vCPUs (AMD EPYC).", "pydefect, finite-size charge corrections, 19 runs: 2 to 4 s each on 4 vCPUs (AMD EPYC), summing to 44 s.", "Its runs, timed or not, include those on the perfect crystal, and the semilocal search for the defect's structures."]}}